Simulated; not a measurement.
{"formula": "SiPN3", "space_group": "Cc", "property": "refractive index and optical absorption", "method": {"name": "r²SCAN by independent particles, moved to HSE06's gap, without excitons, local fields, phonons or spin–orbit coupling", "program": "dft", "known_error": "In our tests on 54 crystals with direct gaps over 1.2 eV, it missed the refractive index measured below the gap by 3% on average, while Abbe numbers were about a quarter too high, and absorption near the edge was often only half the measured."}, "notes": ["Coordinates of k are in the reciprocal axes of the conventional cell.", "The remaining notes are on the crystal's structure and ground state.", "The gap in r²SCAN is typically 20 to 30% too narrow, by our tests."], "caution": "The crystal's structure or ground state is in some doubt; see the notes after the results.", "values": {"refractive_index_at_long_wavelengths": 1.94, "electronic_permittivity": 3.77, "refractive_index_at_589_nm": 1.97, "refractive_index_at_589_nm_by_polarisation": {"at 6° from a": 1.93, "nearly perpendicular to the ab plane": 1.95, "along b": 2.03}, "birefringence_at_long_wavelengths": 0.095, "birefringence_at_589_nm": 0.106, "abbe_number": 48, "onset_of_direct_absorption_at_1_per_μm_eV": 5.58, "onset_above_band_gap_eV": 0.18, "onset_of_direct_absorption_at_10_per_μm_eV": 6.43, "direct_absorption_at_589_nm_per_μm": 0, "efficiency_of_an_ideal_solar_cell_0.5_μm_thick_by_direct_absorption_percent": 0.0}, "structure": {"cell": {"a": 5.249, "b": 9.133, "c": 9.361, "beta": 90.18}, "sites": [["Si", "4a", 0, 0.1593, 0], ["Si", "4a", 0.1761, 0.3388, 0.2485], ["P", "4a", 0.0059, 0.1713, 0.4949], ["P", "4a", 0.1845, 0.331, 0.7462], ["N", "4a", 0.0749, 0.011, 0.4651], ["N", "4a", 0.1056, 0.4897, 0.7161], ["N", "4a", 0.2097, 0.2894, 0.4254], ["N", "4a", 0.222, 0.279, 0.919], ["N", "4a", 0.4612, 0.2844, 0.6749], ["N", "4a", 0.4698, 0.2848, 0.1693]], "relaxed_in": "r²SCAN", "starting_structure": "a calculated one from the Alexandria database"}, "ground_state": {"method": "r²SCAN", "program": "dft", "energy_above_hull_meV_per_atom": 17, "magnetic_order": "none"}, "notes_on_the_results": {"notes": ["Every transition is moved up by 0.91 eV, which makes the least direct gap 5.51 eV, as in HSE06. The band gap in HSE06 is 5.40 eV, and without phonons nothing is absorbed between the two.", "The transition across r²SCAN's least direct gap, at a point near k = (0.04, 0, −0.09), is weak: its Kane energy 2|p|²/m is 0.43 eV, as a mean over polarisations. That is summed over the 2 transitions within about 0.03 eV of the lowest. The first transition at that point whose mean Kane energy is 1 eV or more lies 2.09 eV higher.", "Some polarisation reaches 1 per μm at 5.52 eV, and at 6.15 eV all of them do, a spread of 0.63 eV. The first polarisation lies along b and the last at 6° from c, 90° apart.", "The onsets share the error of HSE06's gap. In our tests on crystals other than halides to which it gave 4 to 6 eV, HSE06 missed 14 measured band gaps by 0.4 eV on average, nearly always too narrow, and 28 edges of absorption by as much, either way.", "The remaining notes are on the crystal's structure and ground state.", "Another structure of this formula, one from the Materials Project in space group P2_1, lies 8 meV per atom below the crystal."]}, "run_times": {"this_property": ["HSE06 single point with band energies (20 atoms, 24 k-points, bands at 4 k-points): 18 s on 16 vCPUs (AMD EPYC).", "r²SCAN single point with independent-particle optics (20 atoms, 75 k-points, 101 bands, k·p interpolation between the k-points): 59 s on 4 vCPUs (AMD EPYC).", "r²SCAN single point with independent-particle optics (20 atoms, 75 k-points, 1 k-point for the optics, 35 empty bands): 32 s on 4 vCPUs (AMD EPYC).", "Together these used 11 vCPU-minutes."]}}